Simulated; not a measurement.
{"formula": "SrSi(AsO4)2", "space_group": "C2/m", "property": "surface energy and band edges", "of": {"face": "(0 0 1)", "termination": "half a plane of Sr, with O at 0.64 Å beneath it as cut"}, "method": {"name": "r²SCAN on a slab, with HSE06 for the band edges that are marked so", "program": "dft", "known_error": "In our tests on ten faces, ionisation energies were on average 0.4 eV off in HSE06 and 0.8 in r²SCAN, and up to 1.1 and 1.7 too low (MgO), and seven faces' affinities 0.3 and 0.4 eV off on average, and up to 0.9 and 1.2; the surface energy is untested."}, "notes": ["The band edges are the crystal's own, and leave out the face's states in the gap.", "The cut leaves half of one plane on each side, and a face that ends in a whole plane can have very different values.", "The cut breaks 24.3 Sr–O (2.58 to 3.05 Å) bonds per nm², for the two new faces together.", "The slab is bare and stoichiometric. A learned potential (PET-OMat) chose its cut and starting positions, from which r²SCAN relaxed it, with its middle held. A reconstruction may have been missed.", "The remaining notes are on the crystal's structure and ground state.", "The gap in r²SCAN is typically 20 to 30% too narrow, by our tests."], "caution": "Some of these results are doubtful; see the notes after them.", "values": {"surface_energy_J_per_m2": 0.83, "ionisation_energy_eV": 4.84, "electron_affinity_eV": 0.54, "ionisation_energy_hse06_eV": 5.7, "electron_affinity_hse06_eV": 0.15, "gap_at_face_eV": 3.96, "empty_surface_states_below_conduction_bottom_eV": 0.34, "tensile_surface_stress_averaged_over_directions_N_per_m": -0.2, "outer_atoms_move_out_from_slab_middle_A": {"Sr": -0.39}}, "structure": {"cell": {"a": 7.902, "b": 5.207, "c": 7.33, "beta": 93.94}, "sites": [["Sr", "2a", 0, 0, 0], ["Si", "2c", 0, 0, 0.5], ["As", "4i", 0.3672, 0, 0.6992], ["O", "4i", 0.2198, 0, 0.5239], ["O", "4i", 0.3104, 0, 0.9123], ["O", "8j", 0.0066, 0.2365, 0.3214]], "relaxed_in": "r²SCAN", "starting_structure": "a guess, made by putting other elements into a structure that a learned potential had relaxed, and scaling its cell", "slab": {"atoms": 72, "thickness_A": 21.9, "surface_cell": {"a": 4.73, "b": 8.75, "gamma": 83.4}}}, "ground_state": {"method": "r²SCAN", "program": "dft", "energy_above_hull_meV_per_atom": 71, "magnetic_order": "none"}, "notes_on_the_results": {"notes": ["The lowest of the face's empty states lies only 0.88 eV under the vacuum level, and so may reach well outside the face."]}, "run_times": {"this_property": ["The learned potential PET-OMat, first guess at the structure, which DFT may not use (12 atoms): 16 s on 4 vCPUs (AMD EPYC).", "The learned potential PET-OMat, screening and relaxations of candidate slabs, 3 runs (at most 128 atoms): from 2.7 min (1 face) to 13 min (13 faces) on 16 vCPUs (AMD EPYC), summing to 20 min.", "r²SCAN relaxation in a fixed cell, 6 runs (cell with vacuum): from 24 s (48 atoms, 8 k-points, 6 steps) to 2.2 min (144 atoms, 4 k-points, 7 steps) on 16 vCPUs, summing to 6.1 min.", "r²SCAN single point, 11 runs: from 8 s (24 atoms, 54 k-points) to 1.9 min (144 atoms, 6 k-points, cell with vacuum) on 16 vCPUs, summing to 6.6 min.", "r²SCAN single point (12 atoms, 90 k-points): 9 s on 4 vCPUs (Intel Xeon).", "r²SCAN single point with band energies, 3 runs (cell with vacuum): from 1.9 min (72 atoms, 15 k-points, bands at 29 k-points) to 3.9 min (144 atoms, 6 k-points, bands at 14 k-points) on 16 vCPUs (Intel Xeon), summing to 7.9 min.", "r²SCAN single point with band energies, 2 runs (12 atoms, 48 k-points, bands at 1 k-point): 5 s each on 4 vCPUs (Intel Xeon).", "HSE06 single point with band energies (12 atoms, 48 k-points, bands at 1 k-point): 6 s on 16 vCPUs (AMD EPYC).", "HSE06 single point, 3 runs (cell with vacuum): from 48 s to 2.0 min (both of those: 48 atoms, 6 k-points) on 16 vCPUs, summing to 4.5 min.", "Together these used 12 vCPU-hours.", "These runs were for 3 cuts of its faces together."]}}